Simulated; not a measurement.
{"formula": "NaLiPbBr4", "space_group": "Imma", "property": "refractive index and optical absorption", "method": {"name": "r²SCAN with spin–orbit coupling, by independent particles, with the shift that would give HSE06's gap without the coupling, and without excitons, local fields or phonons", "program": "dft", "known_error": "In our tests it missed 15 measured gaps of compounds of Tl, Pb or Bi by 0.4 eV on average, mostly too low, and eight refractive indices were 4% too high."}, "notes": ["Each transition is smeared by 0.1 eV, which limits how well an onset is placed.", "In our tests on five halides of Tl or Pb, HSE06's gap with the coupling was 0.4 to 1.0 eV narrower than the measured one.", "The remaining notes are on the crystal's structure and ground state.", "Without spin–orbit coupling, the gap in r²SCAN+rVV10 of a halide of Tl or Pb is typically about 10% too narrow.", "With spin–orbit coupling a gap in r²SCAN+rVV10 is usually too narrow, so it needn't be nearer the real one than the gap without."], "values": {"refractive_index_at_long_wavelengths": 1.97, "electronic_permittivity": 3.86, "refractive_index_at_589_nm": 2.05, "refractive_index_at_589_nm_by_polarisation": {"along a": 2.04, "along b": 2.05, "along c": 2.07}, "birefringence_at_long_wavelengths": 0.026, "birefringence_at_589_nm": 0.034, "abbe_number": 14, "onset_of_direct_absorption_at_1_per_μm_eV": 3.7, "onset_above_band_gap_eV": 0.23, "onset_of_direct_absorption_at_10_per_μm_eV": 3.83, "direct_absorption_at_589_nm_per_μm": 0, "efficiency_of_an_ideal_solar_cell_0.5_μm_thick_by_direct_absorption_percent": 0.5}, "structure": {"cell": {"a": 8.27, "b": 8.545, "c": 11.876}, "sites": [["Na", "4c", 0.25, 0.25, 0.25], ["Li", "4e", 0, 0.25, 0.6416], ["Pb", "4a", 0, 0, 0], ["Br", "8h", 0, 0.007, 0.2526], ["Br", "8i", 0.2398, 0.25, 0.4991]], "relaxed_in": "r²SCAN+rVV10", "starting_structure": "a calculated one from the Alexandria database"}, "ground_state": {"method": "r²SCAN+rVV10", "program": "dft", "energy_above_hull_meV_per_atom": 33, "magnetic_order": "none"}, "notes_on_the_results": {"notes": ["Every transition is moved up by 0.42 eV, which without the coupling would make the least direct gap 4.27 eV, as in HSE06. The coupling narrows r²SCAN's least direct gap by 0.57 eV, to 3.28 eV, which the shift makes 3.70 eV. It narrows r²SCAN's band gap by 0.55 eV, and the same change turns the 4.02 eV in HSE06 into 3.47 eV.", "Up to 11 eV, the mean ε₂, smoothed by 0.1 eV, has peaks of 3.6 at 4.1 eV, 4.8 at 5.4 eV and 3.9 at 6.6 eV.", "Without the coupling, by the same functional and shift, absorption would reach 1 per μm at 4.27 eV, which is 0.25 eV above its band gap of 4.02 eV; the index at 589 nm would be 2.00; the Abbe number would be 19.3; a film's efficiency would be 0.0%."]}, "run_times": {"this_property": ["r²SCAN single point, 2 runs (14 atoms): 9 s (3×3×3 k-mesh) and 16 s (5×5×5 k-mesh) on 4 vCPUs (Intel Xeon).", "r²SCAN single point with band energies (14 atoms, 3×3×3 k-mesh, bands at 55 k-points): 11 s on 16 vCPUs (Intel Xeon).", "r²SCAN single point with band energies (14 atoms, 3×3×3 k-mesh, bands at 32 k-points): 17 s on 4 vCPUs (Intel Xeon).", "HSE06 single point with band energies (14 atoms, 16 k-points, bands at 3 k-points): 14 s on 16 vCPUs (Intel Xeon).", "r²SCAN+SOC single point with band energies (14 atoms, 3×3×3 k-mesh, with a search for the band edges over many further k-points): 17 s on 16 vCPUs (Intel Xeon).", "r²SCAN+SOC single point with independent-particle optics (14 atoms, 48 k-points, 1,296-point k-mesh for the optics, 256 bands): 9.4 min on 16 vCPUs (Intel Xeon).", "r²SCAN single point with independent-particle optics (14 atoms, 48 k-points, 1,296-point k-mesh for the optics, 128 bands): 32 s on 16 vCPUs (AMD EPYC).", "r²SCAN single point with independent-particle optics (14 atoms, 48 k-points, 128 bands, k·p interpolation between the k-points): 81 s on 4 vCPUs (Intel Xeon).", "Together these used 3.0 vCPU-hours."]}}